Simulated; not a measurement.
{"formula": "BaNiZn2Ga", "space_group": "P4/mmm", "property": "electric field gradients and quadrupole couplings", "method": {"name": "r²SCAN", "program": "our DFT code", "known_error": "In our tests on 74 crystals, none a known magnet or with a U, 83 quadrupole couplings lay typically 10% from the measured ones, but small ones can be far off, and in four salts with nearly degenerate d orbitals Fe's Mössbauer splittings were mostly 1.6 to 3 times too large."}, "notes": ["The gradients are for atoms at rest. Vzz is the tensor's principal value of largest size. A coupling is the size of eQVzz/h, for the isotope's tabulated quadrupole moment Q (Stone, IAEA, INDC(NDS)-0833, 2021).", "The gradient at Ni is less sure than the known error says. In our repeats of gradients over 0.3 × 10²¹ V/m² that passed our other checks, our DFT code's and VASP's sizes differed by over a quarter at 17 of 48 sites of Ni and 12 of 44 of Ir, against 4% of all others.", "The gradients are those of the magnetic state, whose order, uneven filling of the orbitals or slight distortion can give a site a gradient or an asymmetry that the structure's symmetry forbids. Where it makes a site's atoms differ, the largest is given. An NQR line leaves out the hyperfine field of that order, which would split it."], "caution": "Some of these results are doubtful; see the notes after them.", "values": {"sites": {"Ba": {"Vzz_1e21_V_per_m2": 0.45, "asymmetry": 0.0, "isotope": "137Ba", "quadrupole_coupling_size_MHz": 2.59, "highest_NQR_line_MHz": 1.3}, "Ni": {"Vzz_1e21_V_per_m2": 1.51, "asymmetry": 0.0, "isotope": "61Ni", "quadrupole_coupling_size_MHz": 5.92, "highest_NQR_line_MHz": 2.96}, "Zn": {"Vzz_1e21_V_per_m2": -11.3, "asymmetry": 0.02, "isotope": "67Zn", "quadrupole_coupling_size_MHz": 33.4, "highest_NQR_line_MHz": 10.0}, "Ga": {"Vzz_1e21_V_per_m2": -15.9, "asymmetry": 0.0, "Vzz_axis": "along c (towards a neighbouring Ni)", "isotope": "69Ga", "quadrupole_coupling_size_MHz": 65.9, "highest_NQR_line_MHz": 32.9}}}, "structure": {"cell": {"a": 4.758, "c": 4.625}, "sites": [["Ba", "1a", 0, 0, 0], ["Ni", "1d", 0.5, 0.5, 0.5], ["Zn", "2e", 0, 0.5, 0.5], ["Ga", "1c", 0.5, 0.5, 0]], "relaxed_in": "r²SCAN", "starting_structure": "a calculated one from the Alexandria database"}, "ground_state": {"method": "r²SCAN", "program": "our DFT code", "energy_above_hull_meV_per_atom": 75, "magnetic_order": "ferromagnetic"}, "notes_on_the_results": {"notes": ["By Löwdin's projections, Ga's p orbital along the axis of Vzz holds 1.01 electrons, and the two across it 0.75 each on average. These counts move charge from anions to cations, so they compare only between sites with like neighbours, and to about 0.03 electron. In our tests such counts followed large changes of a gradient, but not always those of about 10%.", "At Ba, Ni and Zn, a coarser mesh of k-points may change the gradient by up to a quarter, or by 0.04 × 10²¹ V/m² where it is small.", "The remaining notes are on the crystal's structure and ground state.", "DFT often gives a metal weak moments that the real one lacks, so this one's may not be real."]}, "run_times": {"this_property": ["Our DFT code, r²SCAN single point with electric field gradients (5 atoms, 3,718 k-points, spin-polarised): 80 s on 16 vCPUs (Intel Xeon).", "Our DFT code, r²SCAN single point with electric field gradients (5 atoms, 1,764 k-points, spin-polarised): 3.5 min on 4 vCPUs (Intel Xeon).", "Our DFT code, r²SCAN single point (5 atoms, 864 k-points, spin-polarised): 2.0 min on 4 vCPUs (Intel Xeon).", "Together these used 44 vCPU-minutes."]}}